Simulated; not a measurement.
{"material": "MgNi3B2", "space_group": "P6_422 (181)", "method": "Plane-wave PAW DFT in our DFT code, on a perfect, fully ordered crystal, which may really be disordered, or stable only at another pressure or temperature. The main method, r²SCAN, relaxed it at 0 K within its space group, and searched its primitive cell for a lower electronic or magnetic state. Its Fermi surface is in r²SCAN, PBEsol, LAK (the meta-GGA of Lebeda, Aschebrock and Kümmel) and HSE06, all from that structure and any moments, with no further search. Spin–orbit coupling is left out unless it's named. The interpolated bands were cut into sheets at a row of energies, for a thermal mean at 295 K, and Chambers's formula was summed over the electrons' semiclassical orbits on them, without magnetic breakdown. Except in any section on phonons, the scattering isn't calculated. Every state is assumed to have either the same mean free path λ or the same relaxation time, whose size then cancels from the weak-field Hall coefficient.", "definitions": "The Hall tensor R is that of E = (R B) × J, and is negative for electrons. Its mean is a third of its trace. The Hall density is 1/|eR|, from that mean, and counts the carriers only for a single round pocket. ρλ is the resistivity times an equal path, and its mean is that of the mean conductivity. The Hall mobility is the size of the mean R over the mean resistivity, so in an anisotropic metal it mixes directions. It's left out where the anisotropy is extreme, or puts it above the mobility for every choice of axes. The ballistic conductance is per area of the named plane. x lies along a, y in the plane of a and b, and z at right angles to both.", "tests": "Our tests, as shares of a Hall tensor's largest component (or of 0.5e-10 m³/C, if that is more), for assumed scattering: in the main method, finer meshes and sheets moved about 4,000 metals' tensors at 0 K by a median 0.3%, about one in 100 by over 10%, and the worst by 56%. Our own sum over the triangles stands in for the orbits where the usual sheets failed, where ρλ differs over tenfold between directions, or where the tensors at 0 and 295 K lie very far apart. In PBEsol, VASP with BoltzTraP2 repeated 131 cells of up to 8 atoms within a median 2.5% for equal paths and 5% for equal times, though a tenth were over about 20% off, and the worst 73%. The finer settings moved the mean transverse magnetoresistance at 100 T nm by a median 0.3% of itself and up to 20%, where it's over 0.001%. HSE06's k-mesh is twice as coarse as the others', and neither it nor the phonons' meshes were tested.", "lab_check": "Our Hall coefficients missed their lab check, which was fixed beforehand for equal paths. In 15 nonmagnetic compounds at room temperature, two of them silicides and none an aluminide, the main method's differed from the measured ones by a median 59%, with one sign wrong, and 5 of 14 elements' signs were wrong too. For equal times the compounds' differed by 57%, with no sign wrong. With the phonons' own scattering they differed by 39%, with no sign wrong, in the 14 that gave a value. Most of the measurements are of films or were read off figures, and three doubtful ones were left out. Other studies of three of our worst misses, which we looked for only afterwards, differ from those used by up to tenfold and lie nearer to ours, so these figures may overstate our errors up to twofold.", "doubts": ["Some of these results are doubtful; see the notes after them."], "with_the_phonons'_scattering": "Its phonons weren't calculated, so its stability is unchecked too.", "Hall_coefficient_at_295_K_for_assumed_scattering_1e-10_m3_C": {"r²SCAN": {"equal_mean_free_paths": {"field along a": 22.0, "field along c": -7.06, "mean": 12.3}, "equal_relaxation_times": {"field along a": 25.2, "field along c": -9.82, "mean": 13.5}}, "PBEsol": {"equal_mean_free_paths": {"field along a": 21.7, "field along c": -3.77, "mean": 13.2}, "equal_relaxation_times": {"field along a": 22.1, "field along c": -9.18, "mean": 11.7}}, "LAK": {"equal_mean_free_paths": {"field along a": 20.9, "field along c": -9.13, "mean": 10.9}, "equal_relaxation_times": {"field along a": 24.7, "field along c": -8.98, "mean": 13.5}}, "HSE06": {"equal_mean_free_paths": {"field along a": 23.9, "field along c": -8.76, "mean": 13.0}, "equal_relaxation_times": {"field along a": 29.8, "field along c": -9.72, "mean": 16.7}}}, "its_mean_for_equal_paths": {"sign": "All 4 methods with a value have it positive, though they share that assumption.", "range_across_methods_1e-10_m3_C": 2.3, "as_percent_of_their_mean_size": 19.0}, "from_that_mean": {"r²SCAN": {"sign": "as of holes", "Hall_density_1e22_per_cm3": 0.506, "Hall_density_per_atom": 0.0496, "Hall_mobility_for_each_nm_of_path_cm2_V_s": 2.96}, "PBEsol": {"sign": "as of holes", "Hall_density_1e22_per_cm3": 0.472, "Hall_density_per_atom": 0.0463, "Hall_mobility_for_each_nm_of_path_cm2_V_s": 3.36}, "LAK": {"sign": "as of holes", "Hall_density_1e22_per_cm3": 0.575, "Hall_density_per_atom": 0.0564, "Hall_mobility_for_each_nm_of_path_cm2_V_s": 2.57}, "HSE06": {"sign": "as of holes", "Hall_density_1e22_per_cm3": 0.479, "Hall_density_per_atom": 0.047, "Hall_mobility_for_each_nm_of_path_cm2_V_s": 2.78}}, "by_band_in_r²SCAN_for_equal_paths": {"about": "The bands near the Fermi level, upwards in energy, but for those with next to no part. Two that a screw axis sticks together on a face of the zone count as one.", "bands": [{"percent_of_the_conductivity": 13.1, "part_of_the_mean_Hall_coefficient_1e-10_m3_C": 4.54}, {"percent_of_the_conductivity": 47.6, "part_of_the_mean_Hall_coefficient_1e-10_m3_C": 18.2}, {"percent_of_the_conductivity": 37.5, "part_of_the_mean_Hall_coefficient_1e-10_m3_C": -8.61}, {"percent_of_the_conductivity": 1.8, "part_of_the_mean_Hall_coefficient_1e-10_m3_C": -1.75}]}, "magnetoresistance": {"about": "The rise of the resistivity in a field, in % and to no finer than 0.001, for equal paths. It depends only on the field times the path. A mean is over fields and currents along x, y and z. These values have no lab check.", "transverse_mean": {"r²SCAN": {"100 T nm": 2.4, "1000 T nm": 71.0}, "PBEsol": {"100 T nm": 2.8, "1000 T nm": 78.0}, "LAK": {"100 T nm": 1.9, "1000 T nm": 62.0}, "HSE06": {"100 T nm": 2.0, "1000 T nm": 64.0}}, "longitudinal_mean": {"r²SCAN": {"100 T nm": 0.95, "1000 T nm": 21.0}, "PBEsol": {"100 T nm": 1.1, "1000 T nm": 22.0}, "LAK": {"100 T nm": 0.75, "1000 T nm": 20.0}, "HSE06": {"100 T nm": 0.89, "1000 T nm": 20.0}}, "in_r²SCAN_at_100_T_nm": {"field along x": {"current along x": 1.3, "current along y": 3.8, "current along z": 1.6}, "field along y": {"current along x": 3.8, "current along y": 1.4, "current along z": 1.6}, "field along z": {"current along x": 1.8, "current along y": 1.8, "current along z": 0.088}}}, "Fermi_surface": {"r²SCAN": {"rho_lambda_1e-16_ohm_m2": {"along a": 55.9, "along c": 27.5, "mean": 41.6}, "mean_speed_1e5_m_s": 2.72, "ballistic_conductance_1e15_S_m2": {"(0001)": 0.225, "(10-10)": 0.143, "(11-20)": 0.145, "(10-11)": 0.171}}, "PBEsol": {"rho_lambda_1e-16_ohm_m2": {"along a": 51.3, "along c": 26.8, "mean": 39.4}, "mean_speed_1e5_m_s": 2.51, "ballistic_conductance_1e15_S_m2": {"(0001)": 0.232, "(10-10)": 0.154, "(11-20)": 0.157, "(10-11)": 0.182}}, "LAK": {"rho_lambda_1e-16_ohm_m2": {"along a": 57.2, "along c": 27.6, "mean": 42.2}, "mean_speed_1e5_m_s": 2.85, "ballistic_conductance_1e15_S_m2": {"(0001)": 0.222, "(10-10)": 0.139, "(11-20)": 0.142, "(10-11)": 0.169}}, "HSE06": {"rho_lambda_1e-16_ohm_m2": {"along a": 67.7, "along c": 29.1, "mean": 47.0}, "mean_speed_1e5_m_s": 4.07, "ballistic_conductance_1e15_S_m2": {"(0001)": 0.212, "(10-10)": 0.124, "(11-20)": 0.127, "(10-11)": 0.148}}}, "at_0_K": {"Hall_coefficient_1e-10_m3_C": {"r²SCAN": {"equal_mean_free_paths": {"field along a": 25.7, "field along c": -8.95, "mean": 14.1}, "equal_relaxation_times": {"field along a": 31.3, "field along c": -12.0, "mean": 16.9}}, "LAK": {"equal_mean_free_paths": {"field along a": 23.3, "field along c": -11.3, "mean": 11.8}, "equal_relaxation_times": {"field along a": 28.9, "field along c": -10.7, "mean": 15.7}}, "HSE06": {"equal_mean_free_paths": {"field along a": 26.2, "field along c": -12.0, "mean": 13.4}, "equal_relaxation_times": {"field along a": 32.4, "field along c": -11.7, "mean": 17.7}}}, "largest_change_of_a_component_with_finer_meshes_and_sheets_in_r²SCAN": {"equal_mean_free_paths": {"1e-10_m3_C": 0.059, "percent_of_the_largest_component": 0.2}, "equal_relaxation_times": {"1e-10_m3_C": 0.038, "percent_of_the_largest_component": 0.1}}}, "copper_calculated_likewise": {"Hall_coefficient_at_295_K_1e-10_m3_C": {"with_the_phonons'_scattering": {"r²SCAN": -0.399, "PBEsol": -0.389, "RPBE": -0.477}, "equal_mean_free_paths": {"r²SCAN": -0.357, "PBEsol": -0.358, "LAK": -0.35, "HSE06": -0.375}, "equal_relaxation_times": {"r²SCAN": -0.452, "PBEsol": -0.453, "LAK": -0.444, "HSE06": -0.472}}, "transverse_magnetoresistance_at_100_T_nm_percent": {"r²SCAN": 0.027, "PBEsol": 0.027, "LAK": 0.027, "HSE06": 0.028}}, "structure_in_r²SCAN": {"conventional_cell": {"lengths_A": [4.8419, 4.8419, 8.6957], "angles_deg": [90.0, 90.0, 120.0]}, "primitive_vectors_A": [[4.8419, 0.0, 0.0], [-2.4209, 4.1932, 0.0], [0.0, 0.0, 8.6957]], "fractional_sites": [["Mg", 0.0, 0.0, 0.0], ["Mg", 0.0, 0.0, 0.3333], ["Mg", 0.0, 0.0, 0.6667], ["Ni", 0.5, 0.0, 0.5], ["Ni", 0.0, 0.5, 0.8333], ["Ni", 0.5, 0.5, 0.1667], ["Ni", 0.5, 0.0, 0.2074], ["Ni", 0.0, 0.5, 0.5408], ["Ni", 0.5, 0.5, 0.8741], ["Ni", 0.0, 0.5, 0.1259], ["Ni", 0.5, 0.0, 0.7926], ["Ni", 0.5, 0.5, 0.4592], ["B", 0.3868, 0.7735, 0.0], ["B", 0.2265, 0.6132, 0.3333], ["B", 0.3868, 0.6132, 0.6667], ["B", 0.6132, 0.2265, 0.0], ["B", 0.7735, 0.3868, 0.3333], ["B", 0.6132, 0.3868, 0.6667]]}, "notes_on_the_results": {"doubts": ["In HSE06 the program warned of a possible lower state, with a gap or unpaired spins, though true metals can get that warning too. None was searched for.", "In r²SCAN its ρλ differs 2-fold between directions, so a polycrystal's Hall coefficient can lie far from this mean."]}, "run_times": ["r²SCAN relaxation of the crystal, with a search for lower electronic states, in our DFT code (18 atoms): 171 s on 32 vCPUs (AMD EPYC).", "r²SCAN Fermi sheets at 295 K, with their orbits in a magnetic field, in our DFT code (18 atoms): 100 s on 16 vCPUs (AMD EPYC).", "r²SCAN Fermi sheets at 0 K, with their orbits in a magnetic field, in our DFT code, 2 runs (18 atoms): 25 to 39 s each on 16 vCPUs (AMD EPYC).", "PBEsol Fermi sheets at 295 K, with their orbits in a magnetic field, in our DFT code (18 atoms): 98 s on 16 vCPUs (Intel Xeon).", "LAK Fermi sheets at 295 K, with their orbits in a magnetic field, in our DFT code (18 atoms): 164 s on 16 vCPUs (Intel Xeon).", "LAK Fermi sheets at 0 K, with their orbits in a magnetic field, in our DFT code (18 atoms): 37 s on 16 vCPUs (AMD EPYC).", "HSE06 Fermi sheets at 295 K, with their orbits in a magnetic field, in our DFT code (18 atoms): 206 s on 16 vCPUs (Intel Xeon).", "HSE06 Fermi sheets at 0 K, with their orbits in a magnetic field, in our DFT code (18 atoms): 159 s on 16 vCPUs (AMD EPYC)."]}